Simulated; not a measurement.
{"step": "Si2H6* + Cl* → SiH3SiH2* + HCl*", "face": "ScSi(010)", "about": "Part of a network of reactions for the thermal atomic layer deposition of ScSi on itself. The slab was cut from the crystal at rev-vdW-DF2's lattice (a = 3.975, b = 9.870, c = 3.658 Å), and is 7.6 Å thick, with its lowest 50% of atoms held and Sc and Si outermost. In rev-vdW-DF2 it had the lowest surface energy of 26 endings of 9 low-index faces that aren't polar, each in its smallest cell, at chemical potentials midway between those of the film's equilibria with its two neighbouring solids. In rev-vdW-DF2's tests of this slab with Cl, CO and an adatom, a finer k-mesh than the energies' moved an energy of adsorption by up to 0.01 eV (0.6%), a wider cell (where the site was the same) by 0.007 eV (0.3%), and more held layers by 0.02 eV (1.1%), where the percentages are of those energies' mean size. Its low work function can bring the program's warning of density in the vacuum, but 7.5 Å more vacuum moved the energies of HN(CH₃)₂, CH₃ and Br by at most 0.001 eV (0.1% of their binding).", "method": "Plane-wave PAW DFT in our DFT code. rev-vdW-DF2 made the structures and vibrations, from starts that learned potentials proposed, and r²SCAN+rVV10, optB88-vdW and RPBE are single points on those structures. optB88-vdW is close kin to rev-vdW-DF2, so their agreement shows little, and RPBE has no dispersion, so it binds large fragments too weakly. A star marks what is adsorbed. Each fragment is alone in its cell on a clean face, where a film that grows is crowded and rough. Energies are electronic, with no zero-point energy unless they say so. The slab is Sc32Si32, with its lowest 32 atoms held, in a cell of 1.16 nm² by 25 Å, with a dipole correction. Its k-mesh is 2×2 shifted for structures and 3×3 for energies, which are extrapolated from a Gaussian smearing of 0.2 eV. Each energy had a search for lower electronic states. rev-vdW-DF2's also tested for a magnet, and the other methods have spin only where it found one. Wavenumbers are with the slab held still, so by the reduced mass the stretch of a bond to one of its atoms is too low, by up to about half where that atom is much the lighter. Reactants and products are each at their lowest found, and apart, from runs that aren't among those timed here. For a metal complex that any cycle doses, a whole silane, H2, O2, O3 and N2O, that is only among the forms in which it lands from the gas. Atoms count as bonded within 1.22 times the sum of their covalent radii plus 0.1 Å, and hollows of different stacking aren't told apart.", "search": "The learned potential PET-MAD began 36 scans and 80 guesses with the bonds half made, and refined the lowest, which it also tried at 24 other places. Another learned potential climbed from 32 copies of the lowest tops. DFT tried 2 of the lowest paths, and a lower one may exist. Moves between sites and conformers are taken to be faster than the step. One calculator jumped between all these structures, which is the likely cause of any warning on its trajectory's energy.", "known_errors": ["Against 15 barriers of small molecules on Ru, Rh, Ir and NiAl, derived from measurements (three are those of functionals that match molecular beams, one of them RPBE), the mean absolute error was 0.41 eV (46% of the mean size) in rev-vdW-DF2, 0.50 (55%) in r²SCAN+rVV10, 0.35 (39%) in optB88-vdW and 0.16 (18%) in RPBE. On average rev-vdW-DF2 put the 7 from the gas 0.56 eV (77%) too low, the 5 splittings on the surface 0.29 eV (31%) too low and the 3 recombinations 0.28 eV (22%) too high. In rev-vdW-DF2, 29 differences between them of over 0.2 eV (0.87 on average) were 58% off, and 86% had the right sign. So rev-vdW-DF2 missed our pass mark (0.2 eV and 25%, with differences under 50% off and 85% right in sign). RPBE met it. Trends between faces are barely tested. No measured case had a halogen, a precursor or a large ligand, or was on Mo or a silicide.", "A random 162 steps were searched again on PET-MAD alone, about three times as hard and from another seed. In rev-vdW-DF2 its top was over 0.1 eV lower (about 14% of a typical barrier) in 24, and that much higher in 11. Only 10 of the lower ones were converged saddles that lead to the products, and those were at most 0.5 eV lower.", "As a test of the program alone, VASP made r²SCAN+rVV10 single points on the same structures for 1099 steps of smaller fragments without spin. Its barriers differed from our DFT code's by a mean 0.004 eV (0.6% of their mean size), and by at most 0.03."], "outcome": "The top is a saddle that was converged on DFT's forces, with a negative curvature along its mode. DFT relaxations from its two sides gave the structures before and after it. Those could stop at 0.05 eV/Å, so either may be a shelf and no true minimum.", "top_above_the_reactants_eV": {"rev-vdW-DF2": 2.75, "r²SCAN+rVV10": 2.95, "optB88-vdW": 2.85, "RPBE": 2.76, "range": "0.20 eV, 7% of their mean size (0.20 eV without RPBE)"}, "rates": {"about": "By transition-state theory, at kT/h over the highest in free energy of the top and the two sides, with no tunnelling, diffusion or count of equivalent paths. Where two fragments meet, a constant is per site, and is to be multiplied by both coverages. The adsorbate's atoms vibrate harmonically on a rigid slab, with imaginary modes and those under 50 cm⁻¹ raised to that, which understates the entropy of what is loosely bound.", "°C": [200, 300, 400], "forward": {"rev-vdW-DF2_zero_point_change_to_the_top_eV": -0.08, "rev-vdW-DF2_prefactor_over_the_top_at_300_°C_per_s": "1.6e+13", "log10_rate_constant_per_s": {"rev-vdW-DF2": [-15.3, -10.3, -6.7], "r²SCAN+rVV10": [-17.4, -12.0, -8.2], "optB88-vdW": [-16.3, -11.1, -7.5], "RPBE": [-15.4, -10.3, -6.8], "range": [2.1, 1.7, 1.5], "range_without_RPBE": [2.1, 1.7, 1.5]}}}, "in_rev-vdW-DF2": {"apart": {"Si2H6*": "H to 1 Sc (×4); Si to 2 Sc", "Cl*": "Cl to 2 Sc", "SiH3SiH2*": "Si to 2 Sc (×2); H to 1 Sc (×3)"}, "along_the_path": {"before": {"eV_against_the_top_on_the_structures_mesh": -2.55, "parting_Si5–H7_Å": 1.5, "forming_H7–Cl9_Å": 4.59, "bonded": "Si to 2 Sc; H to 1 Sc (×4); Cl to 2 Sc"}, "top": {"eV_against_the_top_on_the_structures_mesh": 0.0, "parting_Si5–H7_Å": 2.68, "forming_H7–Cl9_Å": 1.34, "bonded": "Si to 2 Sc; H to 1 Sc (×4); Si to 1 Sc; Cl to 1 Sc"}, "after": {"eV_against_the_top_on_the_structures_mesh": -0.04, "parting_Si5–H7_Å": 3.02, "forming_H7–Cl9_Å": 1.34, "bonded": "Si to 2 Sc; H to 1 Sc (×3); Si to 1 Sc; H to 2 Sc; Cl to 1 Sc"}}, "at_the_top": {"bonds_to_the_slab_Å": {"Si1–Sc(s)": [2.72, 2.85], "H3–Sc(s)": [1.98], "H4–Sc(s)": [2.06], "Si5–Sc(s)": [2.97], "H6–Sc(s)": [2.05], "H8–Sc(s)": [2.2], "Cl9–Sc(s)": [2.74]}, "own_bonds_Å": {"Si1–H2": 1.51, "Si1–H3": 1.72, "Si1–H4": 1.7, "Si1–Si5": 2.43, "Si5–H6": 1.59, "Si5–H8": 1.62, "H7–Cl9": 1.34}, "bader_charge_e": -1.62, "bader_charges_e": {"Si1": 1.05, "H2": -0.66, "H3": -0.64, "H4": -0.65, "Si5": 0.73, "H6": -0.69, "H7": 0.31, "H8": -0.69, "Cl9": -0.4}, "work_function_eV": {"clean": 2.93, "with_it": 4.06}, "d_band_centre_of_the_bonded_atoms_when_clean_eV": 1.38, "largest_move_of_a_slab_atom_Å": 0.26, "wavenumbers_cm-1": "109i 45 69 102 119 142 169 215 315 358 378 467 492 565 590 652 731 769 1013 1055 1113 1147 1249 1530 1665 2047 2239", "structure_Å": "Si1 0.00 0.00 2.21; H2 0.76 -0.32 3.47; H3 -0.62 -1.60 2.09; H4 0.78 1.48 1.87; Si5 -2.16 0.92 2.85; H6 -2.85 -0.08 1.81; H7 -4.36 -0.62 2.76; H8 -2.23 2.04 1.69; Cl9 -5.42 -1.44 2.79; Sc(s) 1.81 0.89 0.19; Sc(s) -0.47 -1.68 0.12; Sc(s) -3.35 0.98 0.13; Sc(s) -5.87 -1.75 0.11"}}, "notes": ["HCl* has no energy, as it relaxed to Cl* + H*."], "run_times": ["a search for a fragment's poses with the learned potential PET-MAD (72 atoms): 265 s on 16 vCPUs (AMD EPYC).", "a search for a step's saddles with the learned potential PET-MAD (73 atoms): 3,252 s on 16 vCPUs (Intel Xeon).", "rev-vdW-DF2 search for a saddle and its ends in our DFT code, with the learned potential PET-MAD choosing the steps, 2 runs (73 atoms): 362 to 440 s each on 16 vCPUs (AMD EPYC).", "rev-vdW-DF2 relaxation of a slab in our DFT code (64 atoms): 66 s on 16 vCPUs (Intel Xeon).", "rev-vdW-DF2 single point on a slab in our DFT code, with a search for lower electronic states, 3 runs (64 to 73 atoms): 26 to 242 s each on 16 vCPUs (AMD EPYC, Intel Xeon).", "r²SCAN+rVV10 single point on a slab in our DFT code, with a search for lower electronic states, 2 runs (64 to 73 atoms): 99 to 297 s each on 16 vCPUs (AMD EPYC).", "optB88-vdW single point on a slab in our DFT code, with a search for lower electronic states, 2 runs (64 to 73 atoms): 34 to 113 s each on 16 vCPUs (AMD EPYC, Intel Xeon).", "RPBE single point on a slab in our DFT code, with a search for lower electronic states, 2 runs (64 to 73 atoms): 34 to 48 s each on 16 vCPUs (AMD EPYC, Intel Xeon).", "searches for saddles and their ends with a learned potential, and not DFT (73 atoms): 22 s on one shared H100.", "rev-vdW-DF2 force constants of an adsorbate by finite differences in our DFT code, 2 runs (73 atoms): 400 to 784 s each on 16 vCPUs (AMD EPYC, Intel Xeon)."]}